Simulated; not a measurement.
{"formula": "Ba2Sr2Pd3", "space_group": "C2/m", "property": "plasma frequency and Fermi velocity", "method": {"name": "r²SCAN", "program": "The DFT code and BoltzTraP2 26.3.1", "known_error": "In our tests on 28 metals, its plasma frequencies missed the measured ones by 13% in the median and were mostly too high, most of all in the magnets Fe and FeSn, at 1.7 and 2.6 times the measured."}, "notes": ["BoltzTraP2 interpolated the bands from 684 irreducible k-points. The sums over the Fermi surface are at 300 K, without spin–orbit coupling. The plasma frequency is Drude's, unscreened. All electrons are taken to have one mean free path λ, which isn't calculated. Correlations that make electrons heavier are left out.", "These are the figures of the magnetic order that is given, and can change much with that order."], "caution": "The crystal's structure or ground state is in some doubt; see the notes after the results.", "structure": {"cell": {"a": 15.762, "b": 4.739, "c": 6.302, "beta": 95.85}, "sites": [["Ba", "4i", 0.3603, 0, 0.8842], ["Sr", "4i", 0.1124, 0, 0.6128], ["Pd", "2a", 0, 0, 0], ["Pd", "4i", 0.2666, 0, 0.3638]], "relaxed_in": "r²SCAN", "starting_structure": "a calculated one from the Alexandria database"}, "values": {"plasma_frequency_eV": 2.14, "rms_fermi_velocity_1e5_m_per_s": 4.15, "resistivity_times_mean_free_path_1e-16_ohm_m2": 47.6, "lowest_plasma_frequency_eV": 2.07, "highest_plasma_frequency_eV": 2.26, "resistivity_times_mean_free_path_along_best_axis_1e-16_ohm_m2": 40.6, "resistivity_times_mean_free_path_along_worst_axis_1e-16_ohm_m2": 54.3, "spin_polarisation_of_current_percent": 5}, "ground_state": {"method": "r²SCAN", "program": "dft", "energy_above_hull_meV_per_atom": 78, "magnetic_order": "ferromagnetic", "kind_of_order_is_decided_in_this_method": false}, "notes_on_the_results": {"notes": ["The plasma frequency is 2.26 eV at 7° from c, 2.08 along b and 2.07 at 7° from the normal to the bc plane, with a root mean square of 2.14.", "The resistivity times λ is 40.6 × 10⁻¹⁶ Ω m² at 8° from c, 49.9 along b and 54.3 at 8° from the normal to the bc plane, with a harmonic mean of 47.6.", "The mean plasma frequency is 1.55 eV for the majority spin and 1.47 eV for the minority spin, which add in squares. In these sums the two spins have 0.16 and 0.18 states per eV and atom, with root-mean-square velocities of 4.35 and 3.96 × 10⁵ m/s. With one relaxation time, the current's spin polarisation is 5%, in favour of the majority spin.", "The remaining notes are on the crystal's structure and ground state.", "The magnetic order is undecided, since no order with opposed spins was tried. DFT often gives a metal weak moments that the real one lacks, so this one's may not be real."]}, "run_times": {"this_property": ["r²SCAN single point with band energies, 5 runs (7 atoms, 392 k-points, spin-polarised): from 23 s (bands at 94 k-points) to 42 s (bands at 684 k-points) on 16 vCPUs (AMD EPYC), summing to 2.9 min.", "BoltzTraP2, band interpolation and Boltzmann transport, 3 runs (7 atoms, 6 bands): from 3 s (94 irreducible k-points) to 4 s (684 irreducible k-points) on 4 vCPUs (AMD EPYC), summing to 11 s.", "Together these used 46 vCPU-minutes."]}}